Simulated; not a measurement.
{"formula": "Mg3VO4", "space_group": "P2/c", "property": "refractive index and optical absorption", "method": {"name": "r²SCAN+U by independent particles, moved to HSE06's gap, without excitons, local fields, phonons or spin–orbit coupling", "program": "dft", "known_error": "We have no test on magnets, and in our tests on 54 other crystals with direct gaps over 1.2 eV, it missed the refractive index measured below the gap by 3% on average."}, "notes": ["In a magnet one shift for all transitions is crude, and those within an ion's own shell, which colour many such crystals, are missing.", "The onsets share the error of HSE06's gap. In our tests on seven magnetic oxides of Ti or V, HSE06's gap was 0.9 to 2.2 eV wider than the measured one.", "The remaining notes are on the crystal's structure and ground state.", "In our tests on oxides, the gap in r²SCAN with a U missed measured ones by 0.5 eV on average, and was about as often too wide as too narrow.", "r²SCAN+U can choose the wrong magnetic order, or give one to a crystal that really has none."], "caution": "The crystal's structure or ground state is in some doubt; see the notes after the results.", "structure": {"cell": {"a": 5.203, "b": 5.996, "c": 5.162, "beta": 109.34}, "sites": [["Mg", "2e", 0, 0.1236, 0.25], ["Mg", "2e", 0, 0.626, 0.25], ["Mg", "2f", 0.5, 0.8769, 0.25], ["V", "2f", 0.5, 0.3792, 0.25], ["O", "4g", 0.2398, 0.3691, 0.5001], ["O", "4g", 0.2485, 0.1219, 0.9962]], "relaxed_in": "r²SCAN+U (U = 1 eV on V)", "starting_structure": "a calculated one from the Open Quantum Materials Database"}, "values": {"refractive_index_at_long_wavelengths": 1.84, "electronic_permittivity": 3.38, "refractive_index_at_589_nm": 1.87, "refractive_index_at_589_nm_by_polarisation": {"perpendicular to the bc plane": 1.84, "along b": 1.86, "along c": 1.9}, "birefringence_at_long_wavelengths": 0.046, "birefringence_at_589_nm": 0.057, "abbe_number": 42, "onset_of_direct_absorption_at_1_per_μm_eV": 4.76, "onset_above_band_gap_eV": 1.38, "onset_of_direct_absorption_at_10_per_μm_eV": 5.13, "direct_absorption_at_589_nm_per_μm": 0, "efficiency_of_an_ideal_solar_cell_0.5_μm_thick_by_direct_absorption_percent": 0.1}, "ground_state": {"method": "r²SCAN+U", "program": "dft", "energy_above_hull_meV_per_atom": 4, "magnetic_order": "antiferromagnetic"}, "notes_on_the_results": {"notes": ["Every transition is moved up by 0.70 eV, which makes the least direct gap 3.38 eV, as in HSE06. That is also its band gap.", "The transition across r²SCAN+U's least direct gap is forbidden or nearly so: its Kane energy 2|p|²/m is under 0.01 eV. No transition at that point up to 3.0 eV higher has a mean Kane energy of 1 eV.", "Direct absorption that is under 1 per μm, but can still matter in a thick piece, begins at the least direct gap of 3.38 eV.", "Up to 10 eV, the mean ε₂, smoothed, has peaks of 3.0 at 5.3 eV and 4.6 at 9.4 eV.", "The remaining notes are on the crystal's structure and ground state.", "The lowest calculated mixture of competing phases rests on the fitted energy of V, with which that metal's compounds are usually off by 0.1 eV for each of its atoms, and seldom by over 0.3. Alloys and other metal-rich compounds of V are left out in r²SCAN+U, and one of them might lower the mixture."]}, "run_times": {"this_property": ["HSE06 single point (32 atoms, 36 k-points, spin-polarised): 44 s on 16 vCPUs (Intel Xeon).", "r²SCAN+U single point with independent-particle optics, 2 runs (32 atoms, 144 k-points, spin-polarised): 31 s (1 k-point for the optics, 65 empty bands) and 38 min (96 empty bands) on 16 vCPUs (AMD EPYC).", "Together these used 11 vCPU-hours."]}}